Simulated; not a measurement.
{"material": "amorphous Ti₀.₉Hf₀.₁O₂ on GaN", "family": "amorphous insulators on GaN and silicon carbide", "design": {"channel": "GaN", "host": "Ti", "guest": "Hf", "share": 0.1, "nitrogen": 0}, "what": "one periodic stack of amorphous Ti₀.₉Hf₀.₁O₂ and GaN(0001), with two interfaces", "formula": "Ga120Hf4Ti33H18N120O83", "method": "Quenched from the melt with the learned potential PET-MAD, and partly relaxed in r²SCAN with the channel's inner planes held. The barriers use this stack's line-up, HSE06 edges for the channel, and dielectric-dependent PBE0 edges for the vibrating glass. The channel is two mirrored halves, whose backs are capped with hydrogen and face each other across a gap.", "check_against_measurements": {"summary": "Barriers for holes were compared with 18 photoemission values from three groups, mostly of simple oxides on GaN. A change of insulator within one group's values was 0.63 eV off, against 1.03 eV for predicting no change, but among the metal oxides alone it was hardly better than predicting no change. Barriers for electrons failed the same check (1.6 eV off, no better than no change), and oxynitrides, the interface's own dipole and the other properties are unchecked.", "properties": {"barrier for holes": {"bar": "missed, with an error in a change of 0.63 eV, where 0.5 was allowed and predicting no change gives 1.03", "least_change_taken_as_resolved": "0.65 eV"}}, "failed": {"barrier for electrons": "an error in a change of 1.63 eV, against a bar of 0.50 and 1.60 for predicting no change"}}, "known_limit": "Against 12 measured cases on GaN and SiC, ten of this method's conduction edges were within about 0.8 eV, as often high as low. MgO's was about 3 eV too low, and that of an oxide of Al and Ti 1.5 eV too high. So a change in the barrier for electrons between insulators was no better than predicting none.", "caveats": ["By our own rule, a cell is partly crystallised if its cations' strongest Bragg peak is over half a perfect crystal's. Glassy ones have 0.15 to 0.4 of it, and some lie between.", "The hybrid's gaps of these glasses can miss those of real films by about 2 eV either way. Silica's is 9.9 eV against a measured 8.9 (Afanas'ev and Stesmans, 2000), and MgO's barriers on GaN are 2.3 eV for holes and 0.1 for electrons, against a measured 1.2 and 2.8 (Supardan and colleagues, 2019)."], "against_photoemission": "This very pair wasn't compared. In the check's TiO₂ on GaN, the insulator's conduction edge over the channel's valence edge is 0.53 eV above one group's measured value, and the barrier for holes is 0.34 eV above one group's measured value. This design may miss by another amount.", "quench_ps": 13.8, "partly_crystallised": false, "strongest_bragg_peak_of_the_cations": 0.275, "barriers_ev": {"electrons": 0.957, "holes": 0.559}, "r2scan_gap_at_one_k_point_ev": 2.249, "largest_force_left_ev_angstrom": 0.102, "structure_from_learned_potential": {"lattice_angstrom": [[9.567, 5.524, 0.0], [-9.567, 5.524, 0.0], [0.0, 0.0, 45.723]], "sites_fractional": [["Ga", 0.0032, 0.5022, 0.6146], ["Ga", 0.1676, 0.8317, 0.613], ["Ga", 0.0038, 0.9996, 0.6122], ["Ga", 0.17, 0.3321, 0.6136], ["Ga", 0.3337, 0.6665, 0.6136], ["Ga", 0.3333, 0.1655, 0.6137], ["Ga", 0.5021, 0.5003, 0.6139], ["Ga", 0.6661, 0.8321, 0.6116], ["Ga", 0.4985, 0.002, 0.6108], ["Ga", 0.6689, 0.3354, 0.6138], ["Ga", 0.8367, 0.6675, 0.6115], ["Ga", 0.8294, 0.1645, 0.6175], ["N", 0.1677, 0.665, 0.5992], ["N", 0.3311, 0.9994, 0.5985], ["N", 0.1692, 0.167, 0.5988], ["N", 0.3359, 0.5014, 0.5999], ["N", 0.4997, 0.8338, 0.5986], ["N", 0.501, 0.3331, 0.5995], ["N", 0.6684, 0.6663, 0.5987], ["N", 0.8347, 0.0021, 0.6008], ["N", 0.6685, 0.1686, 0.6], ["N", 0.8362, 0.4993, 0.5993], ["N", 0.0021, 0.832, 0.598], ["N", 0.9989, 0.3307, 0.602], ["Ga", 0.1667, 0.6664, 0.5569], ["Ga", 0.3324, 1.0, 0.5564], ["Ga", 0.1676, 0.1669, 0.5566], ["Ga", 0.334, 0.5004, 0.5571], ["Ga", 0.4994, 0.8328, 0.5564], ["Ga", 0.5002, 0.3332, 0.5571], ["Ga", 0.6667, 0.6661, 0.5564], ["Ga", 0.8338, 0.0011, 0.5574], ["Ga", 0.6678, 0.1675, 0.5571], ["Ga", 0.8339, 0.4997, 0.5568], ["Ga", 0.0006, 0.8332, 0.5562], ["Ga", 0.9994, 0.3326, 0.5581], ["N", 0.0, 0.5, 0.5428], ["N", 0.1667, 0.8333, 0.5428], ["N", 0.0, 0.0, 0.5428], ["N", 0.1667, 0.3333, 0.5428], ["N", 0.3333, 0.6667, 0.5428], ["N", 0.3333, 0.1667, 0.5428], ["N", 0.5, 0.5, 0.5428], ["N", 0.6667, 0.8333, 0.5428], ["N", 0.5, 0.0, 0.5428], ["N", 0.6667, 0.3333, 0.5428], ["N", 0.8333, 0.6667, 0.5428], ["N", 0.8333, 0.1667, 0.5428], ["Ga", 0.0, 0.5, 0.5], ["Ga", 0.1667, 0.8333, 0.5], ["Ga", 0.0, 0.0, 0.5], ["Ga", 0.1667, 0.3333, 0.5], ["Ga", 0.3333, 0.6667, 0.5], ["Ga", 0.3333, 0.1667, 0.5], ["Ga", 0.5, 0.5, 0.5], ["Ga", 0.6667, 0.8333, 0.5], ["Ga", 0.5, 0.0, 0.5], ["Ga", 0.6667, 0.3333, 0.5], ["Ga", 0.8333, 0.6667, 0.5], ["Ga", 0.8333, 0.1667, 0.5], ["N", 0.1667, 0.6667, 0.486], ["N", 0.3333, 1.0, 0.486], ["N", 0.1667, 0.1667, 0.486], ["N", 0.3333, 0.5, 0.486], ["N", 0.5, 0.8333, 0.486], ["N", 0.5, 0.3333, 0.486], ["N", 0.6667, 0.6667, 0.486], ["N", 0.8333, 1.0, 0.486], ["N", 0.6667, 0.1667, 0.486], ["N", 0.8333, 0.5, 0.486], ["N", 0.0, 0.8333, 0.486], ["N", 1.0, 0.3333, 0.486], ["Ga", 0.1667, 0.6667, 0.4432], ["Ga", 0.3333, 1.0, 0.4432], ["Ga", 0.1667, 0.1667, 0.4432], ["Ga", 0.3333, 0.5, 0.4432], ["Ga", 0.5, 0.8333, 0.4432], ["Ga", 0.5, 0.3333, 0.4432], ["Ga", 0.6667, 0.6667, 0.4432], ["Ga", 0.8333, 1.0, 0.4432], ["Ga", 0.6667, 0.1667, 0.4432], ["Ga", 0.8333, 0.5, 0.4432], ["Ga", 0.0, 0.8333, 0.4432], ["Ga", 1.0, 0.3333, 0.4432], ["N", 0.0, 0.5, 0.4292], ["N", 0.1667, 0.8333, 0.4292], ["N", 0.0, 0.0, 0.4292], ["N", 0.1667, 0.3333, 0.4292], ["N", 0.3333, 0.6667, 0.4292], ["N", 0.3333, 0.1667, 0.4292], ["N", 0.5, 0.5, 0.4292], ["N", 0.6667, 0.8333, 0.4292], ["N", 0.5, 0.0, 0.4292], ["N", 0.6667, 0.3333, 0.4292], ["N", 0.8333, 0.6667, 0.4292], ["N", 0.8333, 0.1667, 0.4292], ["Ga", 0.0, 0.5, 0.3864], ["Ga", 0.1667, 0.8333, 0.3864], ["Ga", 0.0, 0.0, 0.3864], ["Ga", 0.1667, 0.3333, 0.3864], ["Ga", 0.3333, 0.6667, 0.3864], ["Ga", 0.3333, 0.1667, 0.3864], ["Ga", 0.5, 0.5, 0.3864], ["Ga", 0.6667, 0.8333, 0.3864], ["Ga", 0.5, 0.0, 0.3864], ["Ga", 0.6667, 0.3333, 0.3864], ["Ga", 0.8333, 0.6667, 0.3864], ["Ga", 0.8333, 0.1667, 0.3864], ["N", 0.1667, 0.6667, 0.3724], ["N", 0.3333, 1.0, 0.3724], ["N", 0.1667, 0.1667, 0.3724], ["N", 0.3333, 0.5, 0.3724], ["N", 0.5, 0.8333, 0.3724], ["N", 0.5, 0.3333, 0.3724], ["N", 0.6667, 0.6667, 0.3724], ["N", 0.8333, 1.0, 0.3724], ["N", 0.6667, 0.1667, 0.3724], ["N", 0.8333, 0.5, 0.3724], ["N", 0.0, 0.8333, 0.3724], ["N", 1.0, 0.3333, 0.3724], ["H", 0.3333, 1.0, 0.3501], ["H", 0.1667, 0.1667, 0.3501], ["H", 0.3333, 0.5, 0.3501], ["H", 0.5, 0.8333, 0.3501], ["H", 0.6667, 0.6667, 0.3501], ["H", 0.6667, 0.1667, 0.3501], ["H", 0.8333, 0.5, 0.3501], ["H", 0.0, 0.8333, 0.3501], ["H", 1.0, 0.3333, 0.3501], ["Ga", 1.0, 0.5005, 0.0002], ["Ga", 0.1695, 0.8424, 0.9992], ["Ga", 0.9995, 0.0032, 0.0028], ["Ga", 0.1632, 0.3329, 0.0021], ["Ga", 0.332, 0.665, 0.9979], ["Ga", 0.3363, 0.1725, 0.9993], ["Ga", 0.495, 0.4978, 0.9996], ["Ga", 0.6661, 0.8354, 0.0065], ["Ga", 0.5009, 0.0077, 0.9996], ["Ga", 0.6668, 0.3372, 0.0005], ["Ga", 0.8399, 0.6712, 0.9983], ["Ga", 0.8299, 0.1711, 0.0005], ["N", 0.1687, 0.6724, 0.012], ["N", 0.3349, 0.0047, 0.0141], ["N", 0.1683, 0.1685, 0.0145], ["N", 0.3322, 0.5014, 0.0147], ["N", 0.4978, 0.8359, 0.0127], ["N", 0.5014, 0.3375, 0.0147], ["N", 0.6672, 0.6669, 0.0121], ["N", 0.8304, 0.0041, 0.0149], ["N", 0.6656, 0.1708, 0.0149], ["N", 0.8342, 0.5039, 0.0136], ["N", 0.0016, 0.8358, 0.015], ["N", 0.9973, 0.3326, 0.0154], ["Ga", 0.1671, 0.6677, 0.0558], ["Ga", 0.3333, 0.0007, 0.0565], ["Ga", 0.1681, 0.1674, 0.0571], ["Ga", 0.3334, 0.5004, 0.0568], ["Ga", 0.4976, 0.8336, 0.0569], ["Ga", 0.5, 0.3333, 0.0568], ["Ga", 0.667, 0.6646, 0.0568], ["Ga", 0.8343, 0.0022, 0.0579], ["Ga", 0.6665, 0.1674, 0.057], ["Ga", 0.8336, 0.5004, 0.0564], ["Ga", 0.0006, 0.8329, 0.057], ["Ga", 0.9996, 0.3333, 0.0573], ["N", 0.0, 0.5, 0.0708], ["N", 0.1667, 0.8333, 0.0708], ["N", 0.0, 0.0, 0.0708], ["N", 0.1667, 0.3333, 0.0708], ["N", 0.3333, 0.6667, 0.0708], ["N", 0.3333, 0.1667, 0.0708], ["N", 0.5, 0.5, 0.0708], ["N", 0.6667, 0.8333, 0.0708], ["N", 0.5, 0.0, 0.0708], ["N", 0.6667, 0.3333, 0.0708], ["N", 0.8333, 0.6667, 0.0708], ["N", 0.8333, 0.1667, 0.0708], ["Ga", 0.0, 0.5, 0.1136], ["Ga", 0.1667, 0.8333, 0.1136], ["Ga", 0.0, 0.0, 0.1136], ["Ga", 0.1667, 0.3333, 0.1136], ["Ga", 0.3333, 0.6667, 0.1136], ["Ga", 0.3333, 0.1667, 0.1136], ["Ga", 0.5, 0.5, 0.1136], ["Ga", 0.6667, 0.8333, 0.1136], ["Ga", 0.5, 0.0, 0.1136], ["Ga", 0.6667, 0.3333, 0.1136], ["Ga", 0.8333, 0.6667, 0.1136], ["Ga", 0.8333, 0.1667, 0.1136], ["N", 0.1667, 0.6667, 0.1276], ["N", 0.3333, 1.0, 0.1276], ["N", 0.1667, 0.1667, 0.1276], ["N", 0.3333, 0.5, 0.1276], ["N", 0.5, 0.8333, 0.1276], ["N", 0.5, 0.3333, 0.1276], ["N", 0.6667, 0.6667, 0.1276], ["N", 0.8333, 1.0, 0.1276], ["N", 0.6667, 0.1667, 0.1276], ["N", 0.8333, 0.5, 0.1276], ["N", 0.0, 0.8333, 0.1276], ["N", 1.0, 0.3333, 0.1276], ["Ga", 0.1667, 0.6667, 0.1704], ["Ga", 0.3333, 1.0, 0.1704], ["Ga", 0.1667, 0.1667, 0.1704], ["Ga", 0.3333, 0.5, 0.1704], ["Ga", 0.5, 0.8333, 0.1704], ["Ga", 0.5, 0.3333, 0.1704], ["Ga", 0.6667, 0.6667, 0.1704], ["Ga", 0.8333, 1.0, 0.1704], ["Ga", 0.6667, 0.1667, 0.1704], ["Ga", 0.8333, 0.5, 0.1704], ["Ga", 0.0, 0.8333, 0.1704], ["Ga", 1.0, 0.3333, 0.1704], ["N", 0.0, 0.5, 0.1844], ["N", 0.1667, 0.8333, 0.1844], ["N", 0.0, 0.0, 0.1844], ["N", 0.1667, 0.3333, 0.1844], ["N", 0.3333, 0.6667, 0.1844], ["N", 0.3333, 0.1667, 0.1844], ["N", 0.5, 0.5, 0.1844], ["N", 0.6667, 0.8333, 0.1844], ["N", 0.5, 0.0, 0.1844], ["N", 0.6667, 0.3333, 0.1844], ["N", 0.8333, 0.6667, 0.1844], ["N", 0.8333, 0.1667, 0.1844], ["Ga", 0.0, 0.5, 0.2272], ["Ga", 0.1667, 0.8333, 0.2272], ["Ga", 0.0, 0.0, 0.2272], ["Ga", 0.1667, 0.3333, 0.2272], ["Ga", 0.3333, 0.6667, 0.2272], ["Ga", 0.3333, 0.1667, 0.2272], ["Ga", 0.5, 0.5, 0.2272], ["Ga", 0.6667, 0.8333, 0.2272], ["Ga", 0.5, 0.0, 0.2272], ["Ga", 0.6667, 0.3333, 0.2272], ["Ga", 0.8333, 0.6667, 0.2272], ["Ga", 0.8333, 0.1667, 0.2272], ["N", 0.1667, 0.6667, 0.2412], ["N", 0.3333, 1.0, 0.2412], ["N", 0.1667, 0.1667, 0.2412], ["N", 0.3333, 0.5, 0.2412], ["N", 0.5, 0.8333, 0.2412], ["N", 0.5, 0.3333, 0.2412], ["N", 0.6667, 0.6667, 0.2412], ["N", 0.8333, 1.0, 0.2412], ["N", 0.6667, 0.1667, 0.2412], ["N", 0.8333, 0.5, 0.2412], ["N", 0.0, 0.8333, 0.2412], ["N", 1.0, 0.3333, 0.2412], ["H", 0.3333, 1.0, 0.2635], ["H", 0.1667, 0.1667, 0.2635], ["H", 0.3333, 0.5, 0.2635], ["H", 0.5, 0.8333, 0.2635], ["H", 0.6667, 0.6667, 0.2635], ["H", 0.6667, 0.1667, 0.2635], ["H", 0.8333, 0.5, 0.2635], ["H", 0.0, 0.8333, 0.2635], ["H", 1.0, 0.3333, 0.2635], ["O", 0.3605, 0.1932, 0.9594], ["Ti", 0.6542, 0.1636, 0.9364], ["O", 0.6171, 0.9479, 0.6999], ["O", 0.7557, 0.3933, 0.8564], ["O", 0.6305, 0.8026, 0.6515], ["O", 0.4304, 0.5477, 0.8086], ["O", 0.4275, 0.8611, 0.8554], ["O", 0.7789, 0.1829, 0.8316], ["O", 0.7873, 0.7076, 0.8594], ["O", 0.3494, 0.4239, 0.9063], ["O", 0.8601, 0.3911, 0.7037], ["O", 0.1548, 0.0385, 0.9155], ["Ti", 0.4813, 0.001, 0.8829], ["Ti", 0.9998, 0.8733, 0.9434], ["O", 0.6337, 0.0504, 0.9058], ["O", 0.7605, 0.7052, 0.8004], ["O", 0.15, 0.6497, 0.7318], ["O", 0.1443, 0.456, 0.9149], ["Hf", 0.6441, 0.26, 0.8237], ["Ti", 0.0182, 0.8523, 0.6748], ["O", 0.117, 0.7454, 0.7771], ["Ti", 0.5443, 0.1419, 0.7563], ["O", 0.4996, 0.0842, 0.7971], ["Ti", 0.2402, 0.6784, 0.7705], ["O", 0.5144, 0.0384, 0.96], ["O", 0.9746, 0.951, 0.8136], ["Ti", 0.2629, 0.1935, 0.7477], ["Ti", 0.3855, 0.9489, 0.8232], ["Hf", 0.686, 0.6833, 0.6778], ["O", 0.2486, 0.5096, 0.7024], ["Ti", 0.0187, 0.7123, 0.7437], ["O", 0.8334, 0.3236, 0.9142], ["Ti", 0.4342, 0.6908, 0.8301], ["O", 0.6927, 0.1995, 0.7296], ["O", 0.0089, 0.5243, 0.6551], ["O", 0.4925, 0.1138, 0.8511], ["O", 0.959, 0.3299, 0.7562], ["O", 0.6575, 0.3411, 0.9596], ["O", 0.2778, 0.2282, 0.7952], ["Ti", 0.4046, 0.5319, 0.7286], ["O", 0.7047, 0.2938, 0.7786], ["O", 0.2756, 0.3799, 0.7559], ["O", 0.1967, 0.0153, 0.761], ["O", 0.1697, 0.9467, 0.7002], ["Hf", 0.5108, 0.3313, 0.6797], ["O", 0.1787, 0.8974, 0.9594], ["O", 0.3665, 0.1644, 0.6534], ["O", 0.6941, 0.8323, 0.756], ["O", 0.6886, 0.5118, 0.697], ["O", 0.0031, 0.2799, 0.6911], ["Ti", 0.2143, 0.4152, 0.8807], ["Ti", 0.5614, 0.848, 0.7358], ["O", 0.1306, 0.2257, 0.8694], ["Ti", 0.892, 0.4328, 0.881], ["O", 0.6229, 0.8051, 0.8323], ["O", 0.0311, 0.9842, 0.6507], ["Ti", 0.8113, 0.6617, 0.8956], ["Ti", 0.5376, 0.3652, 0.9357], ["O", 0.0485, 0.1286, 0.7639], ["O", 0.8472, 0.6772, 0.6523], ["O", 0.6878, 0.3596, 0.6543], ["Ti", 0.3326, 0.9994, 0.6805], ["Ti", 0.096, 0.3215, 0.7768], ["O", 0.8535, 0.5571, 0.7526], ["Ti", 0.8018, 0.8354, 0.8333], ["O", 0.8819, 0.0134, 0.8606], ["Ti", 0.9368, 0.1987, 0.8447], ["O", 0.9962, 0.4638, 0.9615], ["Ti", 0.4492, 0.4128, 0.7903], ["Ti", 0.1808, 0.3197, 0.6899], ["O", 0.0099, 0.3759, 0.8644], ["Ti", 0.8163, 0.1805, 0.6956], ["Ti", 0.0148, 0.0692, 0.8933], ["O", 0.5322, 0.5015, 0.6535], ["O", 0.17, 0.8296, 0.6534], ["O", 0.8634, 0.8406, 0.6958], ["O", 0.3967, 0.6799, 0.7486], ["O", 0.0437, 0.2561, 0.8127], ["O", 0.1522, 0.3333, 0.9617], ["O", 0.4491, 0.2438, 0.7534], ["O", 0.2295, 0.9581, 0.8227], ["O", 0.3186, 0.5675, 0.8583], ["O", 0.943, 0.6116, 0.8926], ["Ti", 0.8274, 0.3705, 0.7475], ["O", 0.8542, 0.0664, 0.721], ["O", 0.38, 0.3687, 0.7057], ["Ti", 0.3028, 0.4756, 0.9416], ["O", 0.3635, 0.781, 0.8038], ["O", 0.2066, 0.3237, 0.6521], ["O", 0.3508, 0.6403, 0.9589], ["O", 0.5016, 0.1992, 0.9155], ["O", 0.8823, 0.7027, 0.9592], ["O", 0.5532, 0.5368, 0.7562], ["Ti", 0.7404, 0.6939, 0.7635], ["Ti", 0.498, 0.8514, 0.6702], ["O", 0.9683, 0.9883, 0.9637], ["O", 0.8103, 0.1811, 0.9603], ["O", 0.9937, 0.6724, 0.6973], ["O", 0.4667, 0.4678, 0.9594], ["O", 0.5612, 0.3828, 0.812], ["O", 0.4971, 0.9572, 0.7506], ["O", 0.6566, 0.5113, 0.9125], ["O", 0.3327, 0.6806, 0.6541], ["O", 0.1668, 0.5133, 0.7859], ["O", 0.4801, 0.9849, 0.6512], ["Hf", 0.1752, 0.6459, 0.6866], ["O", 0.332, 0.9323, 0.9057], ["Ti", 0.149, 0.035, 0.7992], ["Ti", 0.9806, 0.3292, 0.9382], ["Ti", 0.9669, 0.0093, 0.7318], ["O", 0.9684, 0.1595, 0.9163], ["O", 0.7876, 0.1449, 0.6571], ["O", 0.1357, 0.1493, 0.7133], ["O", 0.5435, 0.6828, 0.7063], ["Ti", 0.3061, 0.0436, 0.9323], ["O", 0.9289, 0.8231, 0.748], ["Ti", 0.8461, 0.5053, 0.6779], ["O", 0.4591, 0.1457, 0.7017], ["O", 0.9006, 0.8494, 0.9083], ["O", 0.3463, 0.8376, 0.6952]]}, "structure_after_r2scan": {"lattice_angstrom": [[9.567, 5.524, 0.0], [-9.567, 5.524, 0.0], [0.0, 0.0, 45.723]], "sites_fractional": [["Ga", 0.0021, 0.4995, 0.6148], ["Ga", 0.1667, 0.829, 0.6131], ["Ga", 0.0033, 0.9974, 0.6123], ["Ga", 0.1699, 0.3303, 0.6134], ["Ga", 0.3326, 0.6643, 0.6135], ["Ga", 0.3325, 0.1634, 0.6137], ["Ga", 0.501, 0.498, 0.614], ["Ga", 0.6654, 0.8298, 0.612], ["Ga", 0.4978, 0.0006, 0.6109], ["Ga", 0.6681, 0.3333, 0.6137], ["Ga", 0.8356, 0.665, 0.6115], ["Ga", 0.8284, 0.1616, 0.6171], ["N", 0.1667, 0.6627, 0.5992], ["N", 0.3303, 0.9973, 0.5987], ["N", 0.1684, 0.1648, 0.5988], ["N", 0.3357, 0.5, 0.5998], ["N", 0.4994, 0.8324, 0.599], ["N", 0.5002, 0.3311, 0.5997], ["N", 0.6675, 0.6644, 0.5989], ["N", 0.834, 0.9993, 0.6008], ["N", 0.6677, 0.1667, 0.5999], ["N", 0.8356, 0.4975, 0.5994], ["N", 0.0016, 0.8299, 0.5982], ["N", 0.9985, 0.3286, 0.6021], ["Ga", 0.1665, 0.6661, 0.5569], ["Ga", 0.3323, 0.9998, 0.5565], ["Ga", 0.1674, 0.1666, 0.5567], ["Ga", 0.334, 0.5003, 0.5571], ["Ga", 0.4994, 0.8327, 0.5566], ["Ga", 0.5, 0.333, 0.5572], ["Ga", 0.6666, 0.666, 0.5566], ["Ga", 0.8336, 0.0007, 0.5575], ["Ga", 0.6676, 0.1673, 0.5571], ["Ga", 0.8339, 0.4995, 0.5569], ["Ga", 0.0005, 0.8329, 0.5563], ["Ga", 0.9994, 0.3325, 0.5581], ["N", 0.0, 0.5, 0.5428], ["N", 0.1667, 0.8333, 0.5428], ["N", 0.0, 0.0, 0.5428], ["N", 0.1667, 0.3333, 0.5428], ["N", 0.3333, 0.6667, 0.5428], ["N", 0.3333, 0.1667, 0.5428], ["N", 0.5, 0.5, 0.5428], ["N", 0.6667, 0.8333, 0.5428], ["N", 0.5, 0.0, 0.5428], ["N", 0.6667, 0.3333, 0.5428], ["N", 0.8333, 0.6667, 0.5428], ["N", 0.8333, 0.1667, 0.5428], ["Ga", 0.0, 0.5, 0.5], ["Ga", 0.1667, 0.8333, 0.5], ["Ga", 0.0, 0.0, 0.5], ["Ga", 0.1667, 0.3333, 0.5], ["Ga", 0.3333, 0.6667, 0.5], ["Ga", 0.3333, 0.1667, 0.5], ["Ga", 0.5, 0.5, 0.5], ["Ga", 0.6667, 0.8333, 0.5], ["Ga", 0.5, 0.0, 0.5], ["Ga", 0.6667, 0.3333, 0.5], ["Ga", 0.8333, 0.6667, 0.5], ["Ga", 0.8333, 0.1667, 0.5], ["N", 0.1667, 0.6667, 0.486], ["N", 0.3333, 1.0, 0.486], ["N", 0.1667, 0.1667, 0.486], ["N", 0.3333, 0.5, 0.486], ["N", 0.5, 0.8333, 0.486], ["N", 0.5, 0.3333, 0.486], ["N", 0.6667, 0.6667, 0.486], ["N", 0.8333, 1.0, 0.486], ["N", 0.6667, 0.1667, 0.486], ["N", 0.8333, 0.5, 0.486], ["N", 0.0, 0.8333, 0.486], ["N", 1.0, 0.3333, 0.486], ["Ga", 0.1667, 0.6667, 0.4432], ["Ga", 0.3333, 1.0, 0.4432], ["Ga", 0.1667, 0.1667, 0.4432], ["Ga", 0.3333, 0.5, 0.4432], ["Ga", 0.5, 0.8333, 0.4432], ["Ga", 0.5, 0.3333, 0.4432], ["Ga", 0.6667, 0.6667, 0.4432], ["Ga", 0.8333, 1.0, 0.4432], ["Ga", 0.6667, 0.1667, 0.4432], ["Ga", 0.8333, 0.5, 0.4432], ["Ga", 0.0, 0.8333, 0.4432], ["Ga", 1.0, 0.3333, 0.4432], ["N", 0.0, 0.5, 0.4292], ["N", 0.1667, 0.8333, 0.4292], ["N", 0.0, 0.0, 0.4292], ["N", 0.1667, 0.3333, 0.4292], ["N", 0.3333, 0.6667, 0.4292], ["N", 0.3333, 0.1667, 0.4292], ["N", 0.5, 0.5, 0.4292], ["N", 0.6667, 0.8333, 0.4292], ["N", 0.5, 0.0, 0.4292], ["N", 0.6667, 0.3333, 0.4292], ["N", 0.8333, 0.6667, 0.4292], ["N", 0.8333, 0.1667, 0.4292], ["Ga", 0.0, 0.5, 0.3864], ["Ga", 0.1667, 0.8333, 0.3864], ["Ga", 0.0, 0.0, 0.3864], ["Ga", 0.1667, 0.3333, 0.3864], ["Ga", 0.3333, 0.6667, 0.3864], ["Ga", 0.3333, 0.1667, 0.3864], ["Ga", 0.5, 0.5, 0.3864], ["Ga", 0.6667, 0.8333, 0.3864], ["Ga", 0.5, 0.0, 0.3864], ["Ga", 0.6667, 0.3333, 0.3864], ["Ga", 0.8333, 0.6667, 0.3864], ["Ga", 0.8333, 0.1667, 0.3864], ["N", 0.1667, 0.6667, 0.3724], ["N", 0.3333, 1.0, 0.3724], ["N", 0.1667, 0.1667, 0.3724], ["N", 0.3333, 0.5, 0.3724], ["N", 0.5, 0.8333, 0.3724], ["N", 0.5, 0.3333, 0.3724], ["N", 0.6667, 0.6667, 0.3724], ["N", 0.8333, 1.0, 0.3724], ["N", 0.6667, 0.1667, 0.3724], ["N", 0.8333, 0.5, 0.3724], ["N", 0.0, 0.8333, 0.3724], ["N", 1.0, 0.3333, 0.3724], ["H", 0.3333, 1.0, 0.3501], ["H", 0.1667, 0.1667, 0.3501], ["H", 0.3333, 0.5, 0.3501], ["H", 0.5, 0.8333, 0.3501], ["H", 0.6667, 0.6667, 0.3501], ["H", 0.6667, 0.1667, 0.3501], ["H", 0.8333, 0.5, 0.3501], ["H", 0.0, 0.8333, 0.3501], ["H", 1.0, 0.3333, 0.3501], ["Ga", 0.9994, 0.5001, 0.9999], ["Ga", 0.1691, 0.8422, 0.9992], ["Ga", 0.9987, 0.0025, 0.0024], ["Ga", 0.1626, 0.3326, 0.002], ["Ga", 0.3319, 0.6648, 0.9978], ["Ga", 0.3356, 0.172, 0.9994], ["Ga", 0.4937, 0.497, 0.9995], ["Ga", 0.6664, 0.8356, 0.0059], ["Ga", 0.5006, 0.0076, 0.9994], ["Ga", 0.6662, 0.3373, 0.0003], ["Ga", 0.8398, 0.6704, 0.9986], ["Ga", 0.8289, 0.171, 0.0001], ["N", 0.1682, 0.672, 0.0121], ["N", 0.3348, 0.0046, 0.0142], ["N", 0.1675, 0.1679, 0.0144], ["N", 0.3315, 0.5011, 0.0148], ["N", 0.4981, 0.8359, 0.0127], ["N", 0.5008, 0.3371, 0.0148], ["N", 0.6668, 0.6667, 0.0122], ["N", 0.8303, 0.0044, 0.0148], ["N", 0.6651, 0.171, 0.0148], ["N", 0.834, 0.5031, 0.0137], ["N", 0.0014, 0.8359, 0.0151], ["N", 0.9967, 0.3324, 0.0153], ["Ga", 0.1668, 0.6676, 0.0557], ["Ga", 0.3333, 0.0008, 0.0565], ["Ga", 0.1679, 0.1673, 0.0569], ["Ga", 0.3332, 0.5002, 0.0568], ["Ga", 0.4977, 0.8336, 0.0567], ["Ga", 0.5, 0.3333, 0.0568], ["Ga", 0.6669, 0.6647, 0.0566], ["Ga", 0.8342, 0.0023, 0.0577], ["Ga", 0.6664, 0.1675, 0.0568], ["Ga", 0.8334, 0.5001, 0.0563], ["Ga", 0.0006, 0.8331, 0.057], ["Ga", 0.9995, 0.3332, 0.0571], ["N", 0.0, 0.5, 0.0708], ["N", 0.1667, 0.8333, 0.0708], ["N", 0.0, 0.0, 0.0708], ["N", 0.1667, 0.3333, 0.0708], ["N", 0.3333, 0.6667, 0.0708], ["N", 0.3333, 0.1667, 0.0708], ["N", 0.5, 0.5, 0.0708], ["N", 0.6667, 0.8333, 0.0708], ["N", 0.5, 0.0, 0.0708], ["N", 0.6667, 0.3333, 0.0708], ["N", 0.8333, 0.6667, 0.0708], ["N", 0.8333, 0.1667, 0.0708], ["Ga", 0.0, 0.5, 0.1136], ["Ga", 0.1667, 0.8333, 0.1136], ["Ga", 0.0, 0.0, 0.1136], ["Ga", 0.1667, 0.3333, 0.1136], ["Ga", 0.3333, 0.6667, 0.1136], ["Ga", 0.3333, 0.1667, 0.1136], ["Ga", 0.5, 0.5, 0.1136], ["Ga", 0.6667, 0.8333, 0.1136], ["Ga", 0.5, 0.0, 0.1136], ["Ga", 0.6667, 0.3333, 0.1136], ["Ga", 0.8333, 0.6667, 0.1136], ["Ga", 0.8333, 0.1667, 0.1136], ["N", 0.1667, 0.6667, 0.1276], ["N", 0.3333, 1.0, 0.1276], ["N", 0.1667, 0.1667, 0.1276], ["N", 0.3333, 0.5, 0.1276], ["N", 0.5, 0.8333, 0.1276], ["N", 0.5, 0.3333, 0.1276], ["N", 0.6667, 0.6667, 0.1276], ["N", 0.8333, 1.0, 0.1276], ["N", 0.6667, 0.1667, 0.1276], ["N", 0.8333, 0.5, 0.1276], ["N", 0.0, 0.8333, 0.1276], ["N", 1.0, 0.3333, 0.1276], ["Ga", 0.1667, 0.6667, 0.1704], ["Ga", 0.3333, 1.0, 0.1704], ["Ga", 0.1667, 0.1667, 0.1704], ["Ga", 0.3333, 0.5, 0.1704], ["Ga", 0.5, 0.8333, 0.1704], ["Ga", 0.5, 0.3333, 0.1704], ["Ga", 0.6667, 0.6667, 0.1704], ["Ga", 0.8333, 1.0, 0.1704], ["Ga", 0.6667, 0.1667, 0.1704], ["Ga", 0.8333, 0.5, 0.1704], ["Ga", 0.0, 0.8333, 0.1704], ["Ga", 1.0, 0.3333, 0.1704], ["N", 0.0, 0.5, 0.1844], ["N", 0.1667, 0.8333, 0.1844], ["N", 0.0, 0.0, 0.1844], ["N", 0.1667, 0.3333, 0.1844], ["N", 0.3333, 0.6667, 0.1844], ["N", 0.3333, 0.1667, 0.1844], ["N", 0.5, 0.5, 0.1844], ["N", 0.6667, 0.8333, 0.1844], ["N", 0.5, 0.0, 0.1844], ["N", 0.6667, 0.3333, 0.1844], ["N", 0.8333, 0.6667, 0.1844], ["N", 0.8333, 0.1667, 0.1844], ["Ga", 0.0, 0.5, 0.2272], ["Ga", 0.1667, 0.8333, 0.2272], ["Ga", 0.0, 0.0, 0.2272], ["Ga", 0.1667, 0.3333, 0.2272], ["Ga", 0.3333, 0.6667, 0.2272], ["Ga", 0.3333, 0.1667, 0.2272], ["Ga", 0.5, 0.5, 0.2272], ["Ga", 0.6667, 0.8333, 0.2272], ["Ga", 0.5, 0.0, 0.2272], ["Ga", 0.6667, 0.3333, 0.2272], ["Ga", 0.8333, 0.6667, 0.2272], ["Ga", 0.8333, 0.1667, 0.2272], ["N", 0.1667, 0.6667, 0.2412], ["N", 0.3333, 1.0, 0.2412], ["N", 0.1667, 0.1667, 0.2412], ["N", 0.3333, 0.5, 0.2412], ["N", 0.5, 0.8333, 0.2412], ["N", 0.5, 0.3333, 0.2412], ["N", 0.6667, 0.6667, 0.2412], ["N", 0.8333, 1.0, 0.2412], ["N", 0.6667, 0.1667, 0.2412], ["N", 0.8333, 0.5, 0.2412], ["N", 0.0, 0.8333, 0.2412], ["N", 1.0, 0.3333, 0.2412], ["H", 0.3333, 1.0, 0.2635], ["H", 0.1667, 0.1667, 0.2635], ["H", 0.3333, 0.5, 0.2635], ["H", 0.5, 0.8333, 0.2635], ["H", 0.6667, 0.6667, 0.2635], ["H", 0.6667, 0.1667, 0.2635], ["H", 0.8333, 0.5, 0.2635], ["H", 0.0, 0.8333, 0.2635], ["H", 1.0, 0.3333, 0.2635], ["O", 0.3576, 0.1913, 0.9597], ["Ti", 0.6486, 0.1616, 0.9356], ["O", 0.6118, 0.9413, 0.7003], ["O", 0.7456, 0.3834, 0.8569], ["O", 0.6288, 0.7981, 0.652], ["O", 0.4239, 0.5386, 0.8088], ["O", 0.4147, 0.8462, 0.8559], ["O", 0.7678, 0.1695, 0.8332], ["O", 0.7839, 0.7008, 0.8592], ["O", 0.3434, 0.4155, 0.907], ["O", 0.8499, 0.3719, 0.7031], ["O", 0.1523, 0.0348, 0.9157], ["Ti", 0.4738, 0.9873, 0.8825], ["Ti", 0.9979, 0.8673, 0.9434], ["O", 0.6281, 0.0454, 0.9059], ["O", 0.7486, 0.7029, 0.801], ["O", 0.1474, 0.6477, 0.7316], ["O", 0.1415, 0.4536, 0.9153], ["Hf", 0.6354, 0.2473, 0.824], ["Ti", 0.0142, 0.8436, 0.6741], ["O", 0.1067, 0.7338, 0.7774], ["Ti", 0.5374, 0.134, 0.7569], ["O", 0.4938, 0.0726, 0.7976], ["Ti", 0.2303, 0.6686, 0.7705], ["O", 0.5106, 0.0367, 0.9599], ["O", 0.967, 0.9462, 0.814], ["Ti", 0.2607, 0.1865, 0.7468], ["Ti", 0.3756, 0.9366, 0.823], ["Hf", 0.6832, 0.6767, 0.6781], ["O", 0.2446, 0.5044, 0.7022], ["Ti", 0.0088, 0.6983, 0.7438], ["O", 0.8283, 0.319, 0.9141], ["Ti", 0.4265, 0.6805, 0.8304], ["O", 0.6844, 0.1804, 0.7304], ["O", 0.006, 0.5175, 0.6553], ["O", 0.4823, 0.1014, 0.8516], ["O", 0.9578, 0.3089, 0.7541], ["O", 0.6551, 0.3415, 0.9598], ["O", 0.2685, 0.2188, 0.7958], ["Ti", 0.403, 0.5263, 0.7288], ["O", 0.7027, 0.2795, 0.7795], ["O", 0.274, 0.3709, 0.756], ["O", 0.1908, 0.0074, 0.7597], ["O", 0.1645, 0.9378, 0.7001], ["Hf", 0.5078, 0.3264, 0.6794], ["O", 0.1769, 0.8951, 0.9597], ["O", 0.3632, 0.1599, 0.6535], ["O", 0.6761, 0.8399, 0.7589], ["O", 0.6868, 0.505, 0.6972], ["O", 0.9997, 0.269, 0.6896], ["Ti", 0.2072, 0.4047, 0.8811], ["Ti", 0.5431, 0.8435, 0.7359], ["O", 0.1288, 0.2166, 0.8693], ["Ti", 0.8859, 0.4254, 0.8803], ["O", 0.614, 0.7969, 0.834], ["O", 0.0285, 0.9787, 0.6508], ["Ti", 0.8083, 0.6558, 0.8953], ["Ti", 0.5334, 0.3644, 0.9362], ["O", 0.0455, 0.1174, 0.7636], ["O", 0.8441, 0.6714, 0.6522], ["O", 0.6836, 0.3538, 0.6542], ["Ti", 0.3297, 0.9951, 0.6808], ["Ti", 0.0932, 0.3092, 0.7768], ["O", 0.8583, 0.5342, 0.7516], ["Ti", 0.7947, 0.8292, 0.8335], ["O", 0.8764, 0.0065, 0.8618], ["Ti", 0.9279, 0.1881, 0.845], ["O", 0.9935, 0.463, 0.9614], ["Ti", 0.4424, 0.4023, 0.7904], ["Ti", 0.1795, 0.3176, 0.6893], ["O", 0.004, 0.3655, 0.8649], ["Ti", 0.8128, 0.1679, 0.695], ["Ti", 0.0117, 0.0649, 0.8935], ["O", 0.5305, 0.4981, 0.6536], ["O", 0.1671, 0.8213, 0.6535], ["O", 0.8629, 0.8328, 0.6958], ["O", 0.387, 0.6706, 0.7484], ["O", 0.0322, 0.2434, 0.8126], ["O", 0.1489, 0.3305, 0.9619], ["O", 0.4477, 0.2412, 0.7547], ["O", 0.221, 0.9475, 0.8212], ["O", 0.3106, 0.5558, 0.8588], ["O", 0.9386, 0.604, 0.8923], ["Ti", 0.8241, 0.3501, 0.7477], ["O", 0.8556, 0.0543, 0.7196], ["O", 0.3793, 0.3665, 0.7056], ["Ti", 0.2964, 0.4728, 0.9413], ["O", 0.3544, 0.7688, 0.8041], ["O", 0.2113, 0.325, 0.6517], ["O", 0.3473, 0.6384, 0.9589], ["O", 0.4993, 0.1983, 0.9162], ["O", 0.8823, 0.6979, 0.9597], ["O", 0.5479, 0.5341, 0.7569], ["Ti", 0.7227, 0.7042, 0.7642], ["Ti", 0.4958, 0.8487, 0.6697], ["O", 0.9645, 0.982, 0.9635], ["O", 0.8075, 0.1796, 0.9602], ["O", 0.9874, 0.6623, 0.6972], ["O", 0.4632, 0.4661, 0.9597], ["O", 0.5529, 0.3699, 0.8121], ["O", 0.47, 0.9452, 0.7502], ["O", 0.6526, 0.5097, 0.9129], ["O", 0.3314, 0.6778, 0.654], ["O", 0.156, 0.501, 0.785], ["O", 0.477, 0.9831, 0.6514], ["Hf", 0.173, 0.6421, 0.6862], ["O", 0.3283, 0.9279, 0.9065], ["Ti", 0.1397, 0.0268, 0.7982], ["Ti", 0.9754, 0.3266, 0.9381], ["Ti", 0.9693, 0.9998, 0.7307], ["O", 0.9683, 0.1593, 0.9165], ["O", 0.7821, 0.1344, 0.6565], ["O", 0.1376, 0.1468, 0.7128], ["O", 0.5462, 0.6768, 0.7079], ["Ti", 0.3046, 0.0419, 0.9324], ["O", 0.9108, 0.8069, 0.7487], ["Ti", 0.8415, 0.4947, 0.6786], ["O", 0.453, 0.142, 0.7022], ["O", 0.8997, 0.8427, 0.9083], ["O", 0.3457, 0.8328, 0.6954]]}, "definitions": "The barrier for holes is the channel's valence edge less the insulator's, and that for electrons is the insulator's conduction edge less the channel's. By our own rule, the glass's valence edge passes over one filled level for every 20 anions, which in oxides usually puts it 0.2 to 0.7 eV under the highest, and with nitrogen can put it further. Its conduction edge passes over up to as many empty levels that are spread over fewer than ten atoms.", "run_times": ["r²SCAN and HSE06 on the channel's crystal (4 atoms): 11 s on 16 vCPUs (Intel Xeon).", "melt, quench and vibrations of the glass with PET-MAD, 6 runs (102 atoms): 2,514 to 2,715 s each on 4 vCPUs (AMD EPYC).", "r²SCAN relaxation of the glass in the DFT code, 6 runs (102 atoms): 183 to 696 s each on 16 vCPUs (AMD EPYC, Intel Xeon).", "levels of the glass in the DFT code, once with HSE06 and twice with dielectric-dependent PBE0, 6 runs (102 atoms): 294 to 531 s each on 16 vCPUs (AMD EPYC, Intel Xeon).", "melt and quench of the insulator on the channel with PET-MAD, 10 runs (288 atoms): 670 to 1,831 s each on 16 vCPUs (AMD EPYC, Intel Xeon).", "r²SCAN relaxation of the stack in the DFT code, 10 runs (378 atoms): 423 to 1,673 s each on 16 vCPUs (Intel Xeon)."]}